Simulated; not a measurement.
{"formula": "Li2C2O4", "space_group": "P2_1/c", "property": "phonon spectrum", "method": {"name": "harmonic phonons by finite displacements in r²SCAN", "program": "The DFT code for the forces and phonopy 4.13 for the interpolation, with our own scripts for the force constants and sums", "known_error": "In our tests of r²SCAN on insulators without moments, the highest optical frequency at Γ, without any longitudinal shift, was typically 1.3% from the measured one (91 crystals) and the entropy at 298 K 1.2% (62), with nine in ten within about 6 and 4%, but one soft polar mode was 30% too low."}, "notes": ["The force constants are from frozen waves at 10 distinct wavevectors, on a superlattice that is at least 12 Å across.", "The LO–TO splitting is from Born charges and ε∞ found by perturbation theory with r²SCAN.", "The optical frequencies at Γ are without the shift of the longitudinal modes.", "The sums over the modes are given whether or not the crystal survives to each temperature, and leave out anharmonicity and thermal expansion.", "An instability between the calculated wavevectors could be missed, as could a weak one to a uniform strain.", "The Debye temperature is that of a Debye spectrum with the same mean frequency, and can lie far from the usual one, which rests on the sound waves.", "The dispersion's lines are in the reciprocal axes of the conventional cell, and run from Γ up to the wave that doubles the primitive cell. A point with * is interpolated, which is least sure for the lowest branches, and can make a real mode imaginary. At ζ = 0 the longitudinal modes have their shift for that direction.", "Wavevectors q are in the reciprocal axes of the conventional cell.", "The remaining notes are on the crystal's structure and ground state.", "The gap in r²SCAN is typically 20 to 30% too narrow, by our tests."], "structure": {"cell": {"a": 3.327, "b": 5.145, "c": 9.304, "beta": 104.84}, "sites": [["Li", "4e", 0.1396, 0.0226, 0.2097], ["C", "4e", 0.4037, 0.1343, 0.5096], ["O", "4e", 0.1514, 0.2252, 0.3976], ["O", "4e", 0.5126, 0.2354, 0.6368]], "relaxed_in": "r²SCAN", "starting_structure": "a calculated one from the Materials Project"}, "values": {"has_imaginary_modes": false, "highest_frequency_cm-1": 1783, "optical_frequencies_at_gamma_cm-1": [70, 87, 106, 109, 139, 142, 165, 180, 199, 200, 222, 233, 239, 249, 251, 353, 355, 366, 398, 405, 430, 438, 452, 495, 499, 504, 510, 512, 525, 616, 627, 767, 781, 870, 870, 911, 911, 1344, 1360, 1477, 1479, 1622, 1654, 1660, 1776], "highest_longitudinal_frequency_at_gamma_cm-1": 1783, "frequencies_at_zone_boundary_cm-1": {"q = (0, 0, 1/2)": [42, 42, 63, 63, 117, 117, 127, 127, 166, 166, 176, 176, 213, 213, 220, 220, 247, 247, 354, 354, 397, 397, 414, 414, 476, 476, 499, 499, 511, 511, 549, 549, 621, 621, 774, 774, 870, 870, 911, 911, 1352, 1352, 1478, 1478, 1643, 1643, 1776, 1776], "q = (1/2, 0, 0)": [72, 118, 119, 128, 138, 155, 157, 168, 176, 186, 208, 218, 225, 226, 282, 302, 317, 342, 342, 365, 366, 380, 396, 402, 413, 458, 460, 489, 530, 536, 537, 538, 612, 623, 773, 780, 866, 866, 906, 910, 1345, 1355, 1476, 1478, 1638, 1650, 1652, 1655], "q = (0, 1/2, 0)": [89, 89, 102, 102, 142, 142, 160, 160, 163, 163, 188, 188, 200, 200, 231, 231, 240, 240, 331, 331, 370, 370, 392, 392, 461, 461, 484, 484, 510, 510, 563, 563, 621, 621, 798, 798, 869, 869, 904, 904, 1379, 1379, 1476, 1476, 1637, 1637, 1712, 1712], "q = (1/2, 0, 1/2)": [103, 103, 132, 132, 142, 142, 160, 160, 188, 188, 204, 204, 226, 226, 287, 287, 327, 327, 358, 358, 376, 376, 395, 395, 431, 431, 484, 484, 529, 529, 541, 541, 616, 616, 776, 776, 866, 866, 908, 908, 1350, 1350, 1477, 1477, 1636, 1636, 1661, 1661], "q = (1/2, 1/2, 0)": [108, 108, 114, 114, 131, 131, 155, 155, 181, 181, 196, 196, 217, 217, 287, 287, 304, 304, 361, 361, 390, 390, 417, 417, 440, 440, 475, 475, 510, 510, 549, 549, 623, 623, 780, 780, 864, 864, 907, 907, 1355, 1355, 1475, 1475, 1632, 1632, 1662, 1662], "q = (0, 1/2, 1/2)": [108, 108, 121, 121, 134, 134, 151, 151, 158, 158, 185, 185, 190, 190, 242, 242, 242, 242, 331, 331, 362, 362, 409, 409, 450, 450, 486, 486, 512, 512, 548, 548, 630, 630, 797, 797, 869, 869, 904, 904, 1371, 1371, 1476, 1476, 1676, 1676, 1689, 1689], "q = (1/2, 1/2, 1/2)": [114, 114, 116, 116, 138, 138, 157, 157, 167, 167, 194, 194, 220, 220, 292, 292, 300, 300, 362, 362, 393, 393, 414, 414, 439, 439, 471, 471, 510, 510, 550, 550, 624, 624, 780, 780, 864, 864, 907, 907, 1355, 1355, 1475, 1475, 1632, 1632, 1662, 1662]}, "dispersion_cm-1": {"(ζ, 0, 0)": {"ζ = 0": [0, 0, 0, 87, 105, 106, 109, 139, 142, 165, 180, 199, 200, 222, 233, 239, 249, 323, 353, 355, 380, 398, 405, 430, 440, 452, 495, 499, 510, 512, 525, 570, 616, 627, 767, 787, 870, 870, 911, 911, 1344, 1366, 1477, 1479, 1622, 1660, 1704, 1776], "ζ = 1/4*": [78, 86, 96, 111, 126, 143, 143, 158, 173, 173, 186, 196, 206, 207, 266, 275, 276, 325, 356, 358, 369, 392, 407, 412, 437, 447, 479, 481, 517, 519, 539, 553, 620, 621, 776, 780, 868, 868, 909, 909, 1351, 1355, 1476, 1477, 1630, 1643, 1684, 1716], "ζ = 1/2": [72, 118, 119, 128, 138, 155, 157, 168, 176, 186, 208, 218, 225, 226, 282, 302, 317, 342, 342, 365, 366, 380, 396, 402, 413, 458, 460, 489, 530, 536, 537, 538, 612, 623, 773, 780, 866, 866, 906, 910, 1345, 1355, 1476, 1478, 1638, 1650, 1652, 1655]}, "(0, ζ, 0)": {"ζ = 0": [0, 0, 0, 70, 87, 106, 124, 139, 142, 165, 181, 199, 222, 222, 233, 241, 249, 251, 355, 355, 366, 398, 407, 438, 452, 481, 495, 504, 510, 512, 525, 533, 616, 627, 781, 789, 870, 870, 911, 911, 1360, 1386, 1477, 1479, 1622, 1654, 1660, 1776], "ζ = 1/4*": [49, 58, 89, 108, 110, 121, 129, 150, 157, 165, 178, 186, 210, 217, 229, 237, 248, 250, 330, 357, 362, 383, 395, 442, 446, 472, 478, 491, 508, 512, 548, 552, 619, 624, 791, 793, 869, 870, 906, 908, 1368, 1384, 1476, 1479, 1626, 1649, 1675, 1755], "ζ = 1/2": [89, 89, 102, 102, 142, 142, 160, 160, 163, 163, 188, 188, 200, 200, 231, 231, 240, 240, 331, 331, 370, 370, 392, 392, 461, 461, 484, 484, 510, 510, 563, 563, 621, 621, 798, 798, 869, 869, 904, 904, 1379, 1379, 1476, 1476, 1637, 1637, 1712, 1712]}, "(0, 0, ζ)": {"ζ = 0": [0, 0, 0, 71, 87, 106, 109, 139, 142, 165, 180, 199, 200, 223, 233, 239, 249, 253, 353, 355, 398, 400, 405, 430, 452, 490, 499, 501, 510, 512, 525, 567, 616, 627, 767, 781, 870, 870, 911, 911, 1344, 1361, 1477, 1479, 1622, 1660, 1775, 1776], "ζ = 1/4*": [24, 26, 66, 74, 86, 104, 121, 136, 143, 167, 177, 201, 206, 220, 222, 230, 249, 250, 352, 355, 394, 403, 407, 423, 462, 487, 498, 500, 510, 512, 533, 562, 618, 625, 769, 779, 870, 870, 911, 911, 1346, 1358, 1477, 1478, 1629, 1655, 1775, 1776], "ζ = 1/2": [42, 42, 63, 63, 117, 117, 127, 127, 166, 166, 176, 176, 213, 213, 220, 220, 247, 247, 354, 354, 397, 397, 414, 414, 476, 476, 499, 499, 511, 511, 549, 549, 621, 621, 774, 774, 870, 870, 911, 911, 1352, 1352, 1478, 1478, 1643, 1643, 1776, 1776]}}, "density_of_states": {"bin_width_cm-1": 100, "percent_of_modes": [4, 20, 11, 11, 12, 8, 4, 4, 4, 4, 0, 0, 0, 4, 4, 0, 7, 1]}, "mean_frequency_cm-1": 586, "mean_frequency_by_element_cm-1": {"Li": 357, "C": 979, "O": 505}, "debye_temperature_of_the_mean_frequency_K": 1125, "widest_gap_cm-1": 433, "branch_groups": [{"branches": 32, "range_cm-1": [0, 571], "kinetic_energy_percent": {"O": 51, "Li": 37, "C": 12}}, {"branches": 2, "range_cm-1": [612, 633], "kinetic_energy_percent": {"O": 78, "C": 17}}, {"branches": 2, "range_cm-1": [767, 798], "kinetic_energy_percent": {"O": 71, "C": 26}}, {"branches": 2, "range_cm-1": [864, 870], "kinetic_energy_percent": {"C": 88, "O": 12}}, {"branches": 2, "range_cm-1": [904, 911], "kinetic_energy_percent": {"O": 71, "C": 28}}, {"branches": 2, "range_cm-1": [1344, 1386], "kinetic_energy_percent": {"O": 55, "C": 45}}, {"branches": 2, "range_cm-1": [1475, 1479], "kinetic_energy_percent": {"C": 63, "O": 37}}, {"branches": 4, "range_cm-1": [1622, 1783], "kinetic_energy_percent": {"C": 72, "O": 28}}], "zero_point_energy_meV_per_atom": 109.1, "vibrational_free_energy_meV_per_atom": {"50 K": 109, "100 K": 108, "200 K": 101, "298 K": 88, "600 K": 18, "1000 K": -122}, "vibrational_entropy_J_per_K_mol_atoms": {"50 K": 0.9, "100 K": 3.8, "200 K": 10.0, "298 K": 15.4, "600 K": 28.0, "1000 K": 39.1}, "isochoric_heat_capacity_J_per_K_mol_atoms": {"50 K": 2.3, "100 K": 6.2, "200 K": 11.9, "298 K": 15.3, "600 K": 20.4, "1000 K": 22.8}, "isochoric_specific_heat_at_298_K_J_per_g_K": 1.2, "mean_on_site_force_constant_N_per_m": {"Li": 59, "C": 893, "O": 430}, "rms_displacement_along_one_axis_at_298_K_Å": {"Li": 0.146, "C": 0.099, "O": 0.123}, "rms_displacement_along_one_axis_at_0_K_Å": {"Li": 0.092, "C": 0.055, "O": 0.067}, "rms_displacement_by_axis_at_298_K_Å": {"Li": {"a": 0.182, "b": 0.133, "c": 0.12}, "C": {"a": 0.112, "b": 0.096, "c": 0.094}, "O": {"a": 0.148, "b": 0.116, "c": 0.113}}}, "ground_state": {"method": "r²SCAN", "program": "dft", "energy_above_hull_meV_per_atom": 59, "magnetic_order": "none"}, "notes_on_the_results": {"notes": ["The zone's boundary is listed only where a wave doubles the cell. The softest mode there has 58% of its kinetic energy on O, 23% on Li and 19% on C. Li moves furthest."]}, "run_times": {"this_property": ["r²SCAN single point, 25 runs (16 atoms, 128 k-points): 17 to 29 s each on 4 vCPUs (Intel Xeon), summing to 9.2 min.", "r²SCAN single point, 132 runs: from 6 s (32 atoms, 64 k-points) to 53 s (64 atoms, 32 k-points) on 16 vCPUs, summing to 41 min.", "r²SCAN DFPT permittivity and Born charges with their ground state (16 atoms, 60 k-points, further k-points of its own for the field's response): 11 s on 16 vCPUs (AMD EPYC).", "phonopy, phonon spectrum and thermal properties from given force constants (16 atoms): 14 s on 4 vCPUs (Intel Xeon).", "phonopy, phonon density of states from given force constants (16 atoms): 6 s on 4 vCPUs (Intel Xeon).", "phonopy, phonon dispersion from given force constants (16 atoms): 1 s on 4 vCPUs (Intel Xeon).", "Together these used 12 vCPU-hours."]}}